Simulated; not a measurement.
{"formula": "La3CrWO6S3", "space_group": "P6_3/m", "property": "pair of antisites", "of": {"defect": "Cr and W on each other's sites", "charge": 0}, "method": {"name": "r²SCAN supercell, relaxed in a fixed cell", "program": "dft", "known_error": "It wasn't checked against measurement; in our tests larger cells changed it by up to 0.52 eV, and may change it by more where the two atoms aren't neighbours or leave their sites."}, "notes": ["Two nearby atoms of unlike elements, from among Cr, La and W, were exchanged in an antiferromagnetic supercell of 84 atoms that repeats every 11.0 Å, and all atoms were relaxed in the fixed cell.", "Only the neutral defect was calculated, though in a crystal with a gap a charged one may cost less.", "The values leave out spin–orbit coupling.", "The remaining notes are on the crystal's structure and ground state.", "r²SCAN can choose the wrong magnetic order, or give one to a crystal that really has none."], "caution": "Some of these results are doubtful; see the notes after them.", "values": {"energy_to_exchange_two_nearby_atoms_eV": 4.54}, "structure": {"cell": {"a": 9.455, "c": 5.553}, "sites": [["La", "6h", 0.4081, 0.0889, 0.25], ["Cr", "2b", 0, 0, 0], ["W", "2c", "1/3", "2/3", 0.25], ["O", "12i", 0.1631, 0.5284, 0.0265], ["S", "6h", 0.0442, 0.8199, 0.25]], "relaxed_in": "r²SCAN", "starting_structure": "a calculated one from the Materials Project"}, "ground_state": {"method": "r²SCAN", "program": "dft", "energy_above_hull_meV_per_atom": 0, "magnetic_order": "antiferromagnetic"}, "notes_on_the_results": {"notes": ["Those differ slightly, which adds to the error of any difference between the runs, and can by itself fail a check.", "The cheapest pair is Cr–W (5.63 Å), whose exchange takes 4.54 eV.", "The mean distance to the atoms that were nearest to each site goes from 2.39 to 2.39 Å with W on Cr's site (6 S) and from 1.93 to 1.96 Å with Cr on W's site (6 O).", "The exchanged atoms' moments: W +0.3 μB, against +0.0 on its own site; Cr +1.7 μB, against +2.5 on its own site. Each is counted in a sphere whose size follows the atom's shortest bond, so part of a change can come from that. The crystal's gap in r²SCAN is 1.95 eV, and the swap leaves 4.0 empty states in it, about 0.8 eV above the valence band, and 1.0 empty states in it, about 1.3 eV above the valence band. Further empty levels lie down to about 0.2 eV under the conduction band, and its filled levels lie up to about 0.2 eV above the valence band.", "A learned potential (PET-OMat) gave DFT its first guess, and found no other low minimum by pushing the atoms around this pair, leaving aside any in which it goes back. Further pairs were relaxed only with that potential, which puts Cr–La (3.78 Å), La–W (3.69 Å) and La–W (3.66 Å) higher, though it can misrank them.", "The remaining notes are on the crystal's structure and ground state.", "Without a U, the gap in r²SCAN of a compound with moments on an open d shell can be several times too narrow."]}, "run_times": {"this_property": ["The learned potential PET-OMat, relaxations of a supercell with an antisite pair (84 atoms, 4 defect positions): 62 s on 16 vCPUs (AMD EPYC).", "r²SCAN relaxation in a fixed cell, 2 runs (84 atoms, 2×2×2 k-mesh, spin-polarised): 89 s (5 steps) and 3.5 min (6 steps) on 16 vCPUs (Intel Xeon).", "r²SCAN single point, 4 runs (spin-polarised): from 24 s (28 atoms, 81 k-points) to 7.8 min (84 atoms, 3×3×3 k-mesh) on 16 vCPUs (Intel Xeon), summing to 13 min.", "r²SCAN single point (28 atoms, 24 k-points, spin-polarised): 41 s on 4 vCPUs (Intel Xeon).", "r²SCAN single point (84 atoms, 2×2×2 k-mesh, spin-polarised): 2.9 min on 16 vCPUs (AMD EPYC).", "Together these used 5.8 vCPU-hours.", "Its runs, timed or not, include those on the perfect crystal."]}}